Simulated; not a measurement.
{"formula": "Si2(CN2)N2", "space_group": "Aea2", "property": "point defect", "of": {"defect": "Ru on C's site"}, "method": {"name": "r²SCAN supercell at one k-point, searched from several starting structures in PBEsol, corrected for its size, and set against HSE06's band edges, with the energies of the states that are stable or nearly so from a larger supercell of 168 atoms", "program": "VASP 6.6.1, with our DFT code for the band edges and the permittivity, and pydefect 0.10.1 for the correction", "known_error": "Twenty-nine levels of Ti to Cu, nearly all in tetrahedral semiconductors, were 0.2 eV from measured ones on average, but both in gaps of over 3.5 eV were 0.8 too high; formation energies were 0.5 eV off for Schottky and Frenkel pairs, nearly all in halides, and a like calculation of neutral oxygen vacancies was 0.8 eV off; those tests had no larger supercell and no 4d or 5d guest."}, "notes": ["Charges from +2 to −4 were calculated, in a supercell of 84 atoms whose images lie 10.9 Å apart. There, at one mean-value k-point, away from Γ, VASP relaxed 34 defect structures with PBEsol, and then, with r²SCAN, the best at each charge that the defect held. A relaxation stops, often at its first step in the second functional, once it is predicted to gain under 4 meV more in the first or 8 meV in the second, and that gain is counted. One that runs out of steps may have up to 50 meV left. The size correction (after Kumagai and Oba) uses a static permittivity of 4.9 to 8.8 by axis.", "The remaining notes are on the crystal's structure and ground state.", "The gap in r²SCAN is typically 20 to 30% too narrow, by our tests."], "caution": "Some of these results are doubtful; see the notes after them.", "values": {"host_band_gap_eV": 5.77, "stable_charges": [2, 1, 0, -1, -2, -3, -4], "transition_levels": [{"charges": "+2/+1", "above_valence_band_eV": 0.19, "below_conduction_band_eV": 5.58}, {"charges": "+1/0", "above_valence_band_eV": 2.18, "below_conduction_band_eV": 3.59}, {"charges": "0/-1", "above_valence_band_eV": 2.6, "below_conduction_band_eV": 3.18}, {"charges": "-1/-2", "above_valence_band_eV": 4.36, "below_conduction_band_eV": 1.41}, {"charges": "-2/-3", "above_valence_band_eV": 4.97, "below_conduction_band_eV": 0.8}, {"charges": "-3/-4", "above_valence_band_eV": 5.46, "below_conduction_band_eV": 0.31}], "formation_energy_with_fermi_level_at_valence_band_top_eV": {"+2": 2.84, "+1": 3.04, "0": 5.22, "-1": 7.81, "-2": 12.18, "-3": 17.15, "-4": 22.61}, "formation_energy_with_fermi_level_in_mid_gap_eV": 4.93, "growth_for_these_energies": {"chemical_potentials_from_elements_at_0_K_eV": {"Ru": 0.0, "C": 0.0}, "in_equilibrium_with": ["the phases into which the crystal would decompose, in its place", "elemental C", "elemental Ru"]}, "unpaired_electrons": {"+2": 0, "+1": 1, "0": 0, "-1": 1, "-2": 0, "-3": 1, "-4": 0}, "capture_of_a_carrier": {"charge_before": 0, "captures": "electron", "zero_phonon_line_eV": 3.18, "relaxation_energy_eV": 1.86, "mean_phonon_energy_meV": null, "huang_rhys_factor": null, "classical_barrier_to_nonradiative_capture_eV": null, "emission_peak_if_radiative_eV": 1.31, "emission_width_at_300_K_eV": 0.84}}, "structure": {"cell": {"a": 5.469, "b": 13.925, "c": 4.85}, "sites": [["Si", "8b", 0.0971, 0.2023, 0], ["C", "4a", 0, 0, 0.0489], ["N", "8b", 0.0286, 0.0856, 0.0551], ["N", "8b", 0.1257, 0.2281, 0.6543]], "relaxed_in": "r²SCAN", "starting_structure": "a calculated one from the Materials Project"}, "ground_state": {"method": "r²SCAN", "program": "our DFT code", "energy_above_hull_meV_per_atom": 85, "magnetic_order": "none"}, "notes_on_the_results": {"notes": ["Aligned by the mean electrostatic potential, HSE06's valence-band top lies 0.60 eV below r²SCAN's, and its conduction-band bottom 0.24 eV above r²SCAN's, whose gap is 4.93 eV with the supercell's settings. Unless it is said below, a deep level stays put while those edges move, so its depth changes by that edge's shift.", "With r²SCAN, VASP also relaxed the states that are stable or nearly so in a larger supercell, of 168 atoms whose images lie 13.9 Å apart, and corrected them likewise. That changed their energies by −0.06 eV at +2, −0.02 eV at +1, −0.02 eV at 0, −0.01 eV at −1, +0.07 eV at −2, −0.14 eV at −3 and −0.03 eV at −4. The results include those changes, while the structures, the relaxation that follows a capture and any other state's energy are the first cell's. Counting from the valence-band top, the first cell alone gave (+2/+1) at 0.15 eV; (+1/0) at 2.19 eV; (0/−1) at 2.58 eV; (−1/−2) at 4.28 eV; (−2/−3) at 5.18 eV; (−3/−4) at 5.36 eV. A still larger cell might move (−2/−3) and (−3/−4) by up to as much again, either way.", "At a charge of −2, it has 2 N at 1.69 to 1.82 Å, where C had 2 N at 1.20 Å, and lies 0.9 Å off the site, and one N atom has moved 2.2 Å away from the defect's site. At a charge of −3, with one unpaired electron and 64% of the atoms' spin on one Ru, it has 2 N at 1.87 to 1.93 Å and 2 C at 1.99 to 2.16 Å, where C had 2 N at 1.20 Å, and lies 1.8 Å off the site, and one N atom has moved 1.2 Å away from the defect's site. At a charge of −1, with one unpaired electron and 74% of the atoms' spin on one Ru, it has 2 N at 1.74 to 1.77 Å and 1 C at 2.03 Å, where C had 2 N at 1.20 Å, and lies 1.2 Å off the site. At a charge of 0, it has 2 N at 1.63 to 1.81 Å, where C had 2 N at 1.20 Å, and lies 0.9 Å off the site, and one N atom has moved 1.8 Å off its site. At a charge of −4, it has 2 N at 1.91 to 2.03 Å and 2 C at 1.96 to 2.12 Å, where C had 2 N at 1.20 Å, and lies 1.8 Å off the site, and one N atom has moved 1.2 Å away from the defect's site.", "By these energies the crystal can't form from N₂ at 1000 K and 1 bar (−1.03 eV for N), so, of the growths that its competing phases allow, the one that needs the least of that gas is taken, whether or not it is the best. These energies put the crystal 82 meV per atom above its competing phases of other formulas, so it is taken as level with them, which narrows the chemical potentials' range or fixes them.", "At a charge of 0 the defect can capture an electron from the conduction-band bottom, which frees 3.18 eV. The atoms then rearrange, by 10.0 amu^½ Å in mass-weighted distance, and give 1.86 eV to phonons, so the emission peaks at 1.31 eV. Of that relaxation, 0.23 eV is the correction for the cell's size, mostly for the ions' polarisation beyond it. The motion and its forces are only those within the cell. An atom moves by 1.5 Å or more, so that distance is too long if a like site lies nearer. By the forces that set off that motion, the phonons' mean energy is 53 meV, and so the Huang–Rhys factor is 35. That makes the band 0.74 eV wide at half its height in the cold, and 0.84 eV at 300 K. The two states' parabolas cross 0.23 eV up, which is the classical barrier to capture without light. Any error in HSE06's gap passes into these energies. One pair of parabolas doesn't describe so long a move, so the phonons' energy, the Huang–Rhys factor and the barrier can't be trusted. This isn't the light of a transition within Ru's own d or f shells, which wasn't calculated. The electron is taken from its band's edge, though by this method it first traps itself in this crystal, by 1.38 eV, which would lower the zero-phonon line by as much. In our tests in GaN, this method's emission peaks were 0.15 to 0.9 eV too low.", "Where Ru has a partly filled d or f shell, its levels are less sure, since r²SCAN misplaces such a shell. That near the valence-band top, and at so high a charge, (+2/+1) may not lie in the gap at all, given the error of the correction for the cell's size.", "With the Fermi level less than 0.12 eV below the conduction-band bottom its energy is below zero, so it would form until it had pushed the Fermi level back. No growth is in equilibrium with so unstable a crystal. Its own atoms' chemical potentials are on average 0.08 eV higher than those that are used, and one element's may be many times that, which would shift the formation energies, but not the levels. The supercell's shape and volume were held, and the strain around this Ru reaches its images, so the formation energies may be too high or too low.", "The size correction reaches 3.7 eV in the first supercell, so the energy at a charge of −3 and −4 is less sure. The level (+2/+1) lies inside r²SCAN's own valence band, and would leave the gap if it moved with that edge to HSE06's. By this method, the last hole at a charge of +2 is bound hardly more deeply, if at all, than one that traps itself in the perfect crystal, which gains 0.30 eV with its self-interaction avoided. So it may belong or pass to the host, and that charge may not be stable. By this method, the last electron at a charge of −2, −3 and −4 is bound hardly more deeply, if at all, than one that traps itself in the perfect crystal, which gains 1.38 eV with its self-interaction avoided. So it may belong or pass to the host, and those charges may not be stable. Its structure at a charge of +2 and +1 isn't described here, and may differ by bonds that are broken or made. Each charge's spin was chosen at a k-point that splits degenerate levels, and in PBEsol unless another came close there, so a higher one may be the true one. Only the nearest neighbours are listed, so longer bonds may be left out. HSE06 often makes so wide a gap too narrow, by a few tenths of an eV or, in the widest, by over 2 eV, so levels may lie further from one edge or both than is given, and one just inside the true gap may be missed. The edges' error also passes into the formation energies of charged states, and of those with a shallow or localised carrier.", "The functionals r²SCAN and HSE06 agree that this defect can turn positive (a donor level) or negative (an acceptor level), but not on its charges: in r²SCAN it is stable at a charge of +2, +1, 0, −1, −2, −3 and −4; in HSE06 at +1, 0, −1, −2, −3 and −4. A level counts here however deep it is, and needn't dope the crystal. The defect has no settled list of charges in DD-RSH-CAM. Of the levels that can be compared, (−3/−4) differs most: r²SCAN, HSE06 and DD-RSH-CAM put it 95%, 92% and 84% of the way up their gaps, and differ by 11% of the gap. Levels that aren't settled in DD-RSH-CAM are left out of this comparison, and the functionals may differ more on those. These results aren't independent: each hybrid starts from r²SCAN's structures and spins and tries no other charge, and r²SCAN takes HSE06's band edges.", "Across a series of dopants on C's site in this crystal, r²SCAN, HSE06 and DD-RSH-CAM only partly agree on the trend of the levels that all three give as values. Among 9 dopants, 21 pairs of those levels have the same charges and lie at least 5% of the gap apart in some functional, and all three put 16 of these pairs in the same order. That leaves out any level that one of them doesn't settle, on which they may agree less. On whether a dopant can turn positive, negative, both or neither anywhere in the gap, they agree for 4 of the 6 whose stable charges all three give."]}, "run_times": {"this_property": ["Our DFT code, r²SCAN single point (14 atoms, 75 k-points): 8 s on 4 vCPUs (AMD EPYC).", "Our DFT code, HSE06 single point with band energies (14 atoms, 36 k-points, bands at 5 k-points): 26 s on 16 vCPUs (AMD EPYC).", "Our DFT code, r²SCAN single point with band energies (14 atoms, 144 k-points, bands at 4 k-points): 12 s on 4 vCPUs (AMD EPYC).", "Our DFT code, r²SCAN DFPT Γ-point phonons, permittivity and Born charges with their ground state (14 atoms, 75 k-points, further k-points of its own for the field's response): 12 s on 16 vCPUs (AMD EPYC).", "pydefect, finite-size charge corrections, 43 runs: 1 to 5 s each on 4 vCPUs (AMD EPYC), summing to 1.7 min.", "Its runs, timed or not, include those on the perfect crystal, and any on an element, but not those behind its hull of competing phases."]}}